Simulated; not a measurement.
{"formula": "Cs2MnI5", "space_group": "P4/mmm", "property": "band gap", "method": {"name": "HSE06, without phonons or spin–orbit coupling", "program": "dft", "known_error": "In our tests HSE06 left no gap in two magnets that are measured to have one of about 1 eV or more."}, "notes": ["The calculation keeps the crystal's symmetry, so it could miss a gap that needs orbitals or charges to order, or atoms to pair.", "The remaining notes are on the crystal's structure and ground state.", "r²SCAN+U+rVV10 can choose the wrong magnetic order, or give one to a crystal that really has none."], "caution": "The crystal's structure or ground state is in some doubt; see the notes after the results.", "structure": {"cell": {"a": 7.944, "c": 5.752}, "sites": [["Cs", "2e", 0, 0.5, 0.5], ["Mn", "1a", 0, 0, 0], ["I", "1b", 0, 0, 0.5], ["I", "4j", 0.2498, 0.2498, 0]], "relaxed_in": "r²SCAN+U+rVV10 (U = 1.7 eV on Mn)", "starting_structure": "a calculated one, made by putting other elements into a structure from the Materials Project or the Crystallography Open Database and relaxing it with the learned potential PET-OMat"}, "values": {"band_gap_eV": 0.0, "sizes_of_the_largest_moments_within_atomic_spheres_μB": {"Mn": 4.38}}, "ground_state": {"method": "r²SCAN+U+rVV10", "program": "dft", "energy_above_hull_meV_per_atom": 75, "band_gap_eV": 0.0, "band_gap_with_spin_orbit_eV": 0.0, "magnetic_order": "ferromagnetic"}, "notes_on_the_results": {"notes": ["It isn't counted as a half-metal in HSE06: the minority spin has a gap of 3.32 eV, but the Fermi level lies at or beyond its lower edge.", "The remaining notes are on the crystal's structure and ground state.", "The crystal comes out as a metal with its U, which suits insulators: a U favours moments, and an order of charges or orbitals that would open a gap can be missed."]}, "run_times": {"this_property": ["HSE06 single point with band energies (8 atoms, 54 k-points, bands at 9 k-points, spin-polarised): 2.0 min on 16 vCPUs (Intel Xeon).", "HSE06 single point with band energies (8 atoms, 54 k-points, bands at 9 k-points, spin-polarised): 41 s on 32 vCPUs (Intel Xeon).", "PBEsol+U single point, 2 runs (8 atoms, 8 k-points, spin-polarised): 7 to 8 s each on 4 vCPUs (Intel Xeon).", "PBEsol+U search for the lowest filling of the orbitals (8 atoms, 8 k-points, spin-polarised, light settings): 11 s on 4 vCPUs (Intel Xeon).", "Together these used 55 vCPU-minutes."]}}